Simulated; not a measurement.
{"formula": "Ba2ZnAl4Ge3", "space_group": "P-4m2", "property": "relaxed structure and formation energy", "method": {"name": "r²SCAN", "program": "dft", "known_error": "On alloys and other crystals with few anions or none in our tests, it missed measured formation enthalpies by 0.05 eV per atom and volumes by 1.5% on average. Its competing phases and elements may have used any of our builds. Put on one zero, their energies agreed within 0.13 meV per atom in nine of ten, but about one magnetic run in fifty ended in another state."}, "notes": ["A learned potential took the relaxation's first steps, and DFT finished it. No distortion of lower symmetry was looked for, except any that an order of spins or orbitals brings, so the crystal may be unstable against one.", "The hull is built from a list of measured and predicted phases of these elements, in the same method. Most of those were relaxed by a learned potential and then loosely by DFT, which in a few left the potential's cell as it was.", "The states at the Fermi level are averaged over about 0.1 eV.", "A label such as Al1 counts that element's sites, in the structure's order.", "The formation energy is relative to bcc Ba, hcp Zn, fcc Al and diamond Ge.", "Our list of phases has no other structure of this formula, so none was compared."], "values": {"formation_energy_eV_per_atom": -0.354, "energy_above_hull_meV_per_atom": 92, "cohesive_energy_eV_per_atom": 3.51, "band_gap_eV": 0.0, "states_at_fermi_level_per_eV_per_atom": 0.25, "unenhanced_sommerfeld_coefficient_mJ_per_K2_per_mol_of_atoms": 0.59, "density_g_per_cm3": 4.87, "volume_Å3_per_atom": 22.71, "magnetic_order": "none", "dimensions_of_bonding": 3, "is_polar": false, "nearest_neighbours_Å": {"Al–Ge": 2.65, "Zn–Al": 2.65, "Ba–Zn": 3.43}, "neighbours": {"Ba": "2 Zn at 3.43 Å, 6 Ge (2 at 3.43 and 4 at 3.59 Å) and 9 Al (4 at 3.54, 4 at 3.56 and 1 at 3.76 Å) [1 more Ge at 3.97 Å]", "Zn": "4 Al at 2.65 Å, 4 Ge at 3.30 Å and 4 Ba at 3.43 Å", "Al1 and Al2": "4 Ge at 2.66 Å, 4 Al at 3.30 Å and 4 Ba at 3.56 Å", "Al3": "2 Zn at 2.65 Å, 3 Ge (2 at 2.65 and 1 at 2.68 Å) and 5 Ba (4 at 3.54 and 1 at 3.76 Å)", "Ge1": "4 Al at 2.65 Å, 4 Zn at 3.30 Å and 4 Ba at 3.43 Å", "Ge2": "5 Al (4 at 2.66 and 1 at 2.68 Å) and 4 Ba at 3.59 Å [1 more Ba at 3.97 Å]"}, "lowest_mixture_of_other_formulas": [{"formula": "BaAl2Ge2", "space_group": "Pnma", "share_of_atoms": 0.686, "formation_energy_eV_per_atom": -0.495, "structure_is_from": "the Materials Project"}, {"formula": "BaAl4", "space_group": "I4/mmm", "share_of_atoms": 0.157, "formation_energy_eV_per_atom": -0.28, "structure_is_from": "the Materials Project"}, {"formula": "BaZn13", "space_group": "Fm-3c", "share_of_atoms": 0.08, "formation_energy_eV_per_atom": -0.216, "structure_is_from": "the Materials Project"}, {"formula": "BaZnGe", "space_group": "P6_3/mmc", "share_of_atoms": 0.077, "formation_energy_eV_per_atom": -0.596, "structure_is_from": "the Materials Project"}], "energy_above_that_mixture_meV_per_atom": 92}, "structure": {"cell": {"a": 4.67, "c": 10.414}, "sites": [["Ba", "2g", 0, 0.5, 0.2416], ["Zn", "1a", 0, 0, 0], ["Al", "1c", 0.5, 0.5, 0.5], ["Al", "1d", 0, 0, 0.5], ["Al", "2g", 0, 0.5, 0.8804], ["Ge", "1b", 0.5, 0.5, 0], ["Ge", "2g", 0, 0.5, 0.6231]], "relaxed_in": "r²SCAN", "before_relaxation": {"source": "a calculated one from the Alexandria database", "space_group": "P-4m2", "cell": {"a": 4.694, "c": 10.515}, "sites": [["Ba", "2g", 0, 0.5, 0.2427], ["Zn", "1a", 0, 0, 0], ["Al", "1c", 0.5, 0.5, 0.5], ["Al", "1d", 0, 0, 0.5], ["Al", "2g", 0, 0.5, 0.8797], ["Ge", "1b", 0.5, 0.5, 0], ["Ge", "2g", 0, 0.5, 0.6236]]}}, "notes_on_the_results": {"notes": ["No lower state came from starting with parallel or opposed spins.", "Its electrons could fill whole bands, but these overlap the next by at least 1.39 eV."]}, "run_times": {"relaxation_and_ground_state": ["The learned potential PET-MAD, first guess at the structure, which DFT may not use (10 atoms): 12 s on 4 vCPUs (AMD EPYC).", "r²SCAN single point, 7 runs: from 10 s (10 atoms, 144 k-points, light settings) to 23 s (20 atoms, 72 k-points, spin-polarised, light settings) on 4 vCPUs (AMD EPYC), summing to 2.0 min.", "r²SCAN single point, 2 runs (20 atoms, 72 k-points, spin-polarised, light settings): 13 to 15 s each on 16 vCPUs (AMD EPYC).", "r²SCAN relaxation (10 atoms, 192 k-points, 5 steps): 10 s on 16 vCPUs (AMD EPYC).", "r²SCAN single point with band energies (10 atoms, 196 k-points, bands at 121 k-points): 11 s on 16 vCPUs (AMD EPYC).", "Together these used 22 vCPU-minutes."]}}